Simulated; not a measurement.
{"formula": "C6H5F", "space_group": "P4_32_12", "property": "orbital make-up of the electronic states", "method": {"name": "r²SCAN+rVV10, with Löwdin's projections of the states", "program": "our DFT code", "known_error": "In our tests on 61 crystals, our DFT code and VASP agreed within 0.05 eV on a centre and 1 point on a share nine times in ten, but another choice of orbitals often changes a share by 10 to 60% of itself, and typically moves a centre by 0.1 eV, or by 0.3 for an early metal's d and 0.7 for a metal's p."}, "notes": ["Our DFT code projects the states on free atoms' orbitals, made orthogonal by Löwdin's method, and our own script averages over energy, so counts and shares are approximate.", "A shell's centre is the mean energy of the middle 80% of its filled states, over all its element's atoms, and its marks are the means around their 10% and 90% points. Its count includes its share of the bonds, so a formally empty shell has one too.", "What a shell has below the lowest energy that is counted, as in the 2s bands of N, O and F, is left out, so its count can be short.", "Energies are from the valence-band top, and states are counted down to −12 eV. A shell may have gaps between its marks, so its centre is a mean and needn't be a level. Weight in a distant band can pull a mark far out, and the centre too.", "The shares of the highest filled and the lowest empty state are means over any states that are degenerate with them. Those within 0.3 eV can differ, since a flatter band nearby can outweigh that state.", "The rest of the states lies in shells that aren't named, such as most elements' outer s, or in no orbital, as between the atoms.", "The remaining notes are on the crystal's structure and ground state.", "In a crystal of molecules, the gap in r²SCAN+rVV10 was typically 35 to 45% narrower than by G₀W₀ in our tests."], "structure": {"cell": {"a": 5.622, "c": 14.372}, "sites": [["C", "4a", 0.0125, 0.0125, 0], ["C", "4a", 0.6674, 0.6674, 0], ["C", "8b", 0.0454, 0.8145, 0.9445], ["C", "8b", 0.1311, 0.359, 0.4445], ["H", "4a", 0.531, 0.531, 0], ["H", "8b", -0.0148, 0.6114, 0.1508], ["H", "8b", 0.2037, 0.7984, 0.9021], ["F", "4a", 0.1832, 0.1832, 0]], "relaxed_in": "r²SCAN+rVV10", "starting_structure": "a measured one from the Crystallography Open Database"}, "values": {"filled_shells": {"C 2p": {"electrons_per_atom": 2.8, "centre_eV": -4.16, "lower_mark_eV": -8.9, "upper_mark_eV": -0.5}, "H 1s": {"electrons_per_atom": 0.7, "centre_eV": -5.28, "lower_mark_eV": -9.3, "upper_mark_eV": -2.6}, "F 2p": {"electrons_per_atom": 5.3, "centre_eV": -5.48, "lower_mark_eV": -8.8, "upper_mark_eV": -2.7}}, "shares_within_0.3_eV_of_the_valence_band_top_percent": {"C 2p": 90, "F 2p": 9, "the rest": 1}, "shares_within_0.3_eV_of_the_conduction_band_bottom_percent": {"C 2p": 92, "H 1s": 1, "F 2p": 1, "the rest": 7}, "shares_of_the_highest_filled_state_percent": {"C 2p": 91, "F 2p": 9, "the rest": 1}, "shares_of_the_lowest_empty_state_percent": {"C 2p": 93, "the rest": 6}}, "ground_state": {"method": "r²SCAN+rVV10", "program": "our DFT code", "energy_above_hull_meV_per_atom": 192, "magnetic_order": "none"}, "notes_on_the_results": {"notes": ["The remaining notes are on the crystal's structure and ground state.", "Its volume ends 7% smaller than in the measured structure from which it began. The calculation leaves out thermal and zero-point expansion."]}, "run_times": {"this_property": ["Our DFT code, r²SCAN+rVV10 single point with density of states (48 atoms, 75 k-points, 400-point k-mesh for the density of states): 69 s on 16 vCPUs (AMD EPYC)."]}}